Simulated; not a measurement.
{"formula": "Ni4IrPt5", "space_group": "P4/mmm", "property": "orbital make-up of the electronic states", "method": {"name": "r²SCAN, with Löwdin's projections of the states", "program": "our DFT code", "known_error": "In our tests on 61 crystals, our DFT code and VASP agreed within 0.05 eV on a centre and 1 point on a share nine times in ten, but another choice of orbitals often changes a share by 10 to 60% of itself, and typically moves a centre by 0.1 eV, or by 0.3 for an early metal's d and 0.7 for a metal's p."}, "notes": ["Our DFT code projects the states on free atoms' orbitals, made orthogonal by Löwdin's method, and our own script averages over energy, so counts and shares are approximate.", "A shell's centre is the mean energy of the middle 80% of its filled states, over all its element's atoms, and its marks are the means around their 10% and 90% points. Its count includes its share of the bonds, so a formally empty shell has one too.", "Energies are from the Fermi level, and states are counted down to −12 eV. A shell may have gaps between its marks, so its centre is a mean and needn't be a level. Weight in a distant band can pull a mark far out, and the centre too.", "Densities of states are of both spins, and are converged to about 5%, except beside narrow peaks and in dips. Those at the Fermi level are averaged over about 0.1 eV, so beside a steep edge they take in its tail.", "The rest of the states lies in shells that aren't named, such as most elements' outer s, or in no orbital, as between the atoms. Most metals' empty p shells aren't projected on, so their neighbours' counts and shares take in part of that weight.", "These states are calculated without spin–orbit coupling, which would split Ir 5d and Pt 5d.", "The remaining notes are on the crystal's structure and ground state.", "r²SCAN can give a metal moments that are too large, or that the real one lacks, and can choose the wrong order."], "caution": "The crystal's structure or ground state is in some doubt; see the notes after the results.", "values": {"filled_shells": {"Ni 3d": {"electrons_per_atom": 8.7, "centre_eV": -2.04, "lower_mark_eV": -4.4, "upper_mark_eV": -0.5}, "Ir 5d": {"electrons_per_atom": 7.9, "centre_eV": -3.44, "lower_mark_eV": -6.7, "upper_mark_eV": -0.5}, "Pt 5d": {"electrons_per_atom": 9.0, "centre_eV": -3.81, "lower_mark_eV": -6.2, "upper_mark_eV": -1.0}}, "states_at_the_fermi_level_per_eV_per_atom": 1.1, "mean_states_per_eV_per_atom_in_ranges_from_the_fermi_level": {"−1.5 to 0 eV": 1.54, "−0.3 to 0 eV": 1.2, "0 to 0.3 eV": 1.04, "0 to 1.5 eV": 0.66}, "shares_at_the_fermi_level_percent": {"Ni 3d": 44, "Pt 5d": 32, "Ir 5d": 16, "the rest": 8}, "states_at_the_fermi_level_per_eV_per_atom_of_its_element": {"Ni 3d": 1.22, "Ir 5d": 1.74, "Pt 5d": 0.7}}, "structure": {"cell": {"a": 2.717, "c": 18.206}, "sites": [["Ni", "2g", 0, 0, 0.2066], ["Ni", "2g", 0, 0, 0.4022], ["Ir", "1a", 0, 0, 0], ["Pt", "1d", 0.5, 0.5, 0.5], ["Pt", "2h", 0.5, 0.5, 0.1086], ["Pt", "2h", 0.5, 0.5, 0.3042]], "relaxed_in": "r²SCAN", "starting_structure": "a calculated one from the Alexandria database"}, "ground_state": {"method": "r²SCAN", "program": "our DFT code", "energy_above_hull_meV_per_atom": 45, "magnetic_order": "ferromagnetic", "kind_of_order_is_decided_in_this_method": false}, "notes_on_the_results": {"notes": ["Within 1.5 eV of the Fermi level the density of states, per eV and atom and averaged over about 0.1 eV, is highest (1.97) at −1.20 eV. Within 1.5 eV of the Fermi level it is lowest (0.25) at the upper end of that range.", "The remaining notes are on the crystal's structure and ground state.", "The magnetic order is undecided, since the lowest states are too close to rank with confidence."]}, "run_times": {"this_property": ["Our DFT code, r²SCAN single point with density of states (10 atoms, 507 k-points, 2,304-point k-mesh for the density of states, spin-polarised): 69 s on 16 vCPUs (AMD EPYC)."]}}